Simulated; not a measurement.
{"formula": "Pd8Ge2Te", "space_group": "C2/m", "property": "Bader charges", "method": {"name": "r²SCAN, with Bader's analysis of the density", "program": "our DFT code", "known_error": "In our tests on over 100 crystals, our DFT code's and VASP's mean charges of an element differed by 0.01 e in the median, and by about 0.3 e at most, in perchlorates, where our DFT code's match a calculation with all the electrons."}, "notes": ["Sites are numbered by element in the order of the structure's list, and are given only where an element's atoms differ by 0.05 e or more.", "A Bader charge is not an oxidation state: in a salt it's usually smaller, and in an alloy it also counts how the atoms share the space.", "Our own script averages the atoms' charges, and gives any maximum of the density on a bond between two like atoms of a non-metal or metalloid to those atoms.", "Electrons between the atoms, as in an electride, count as an atom's unless the density has a maximum there.", "The values leave out spin–orbit coupling."], "structure": {"cell": {"a": 14.922, "b": 3.999, "c": 6.258, "beta": 110.13}, "sites": [["Pd", "4i", 0.094, 0, 0.4663], ["Pd", "4i", 0.1742, 0, 0.9517], ["Pd", "4i", 0.3016, 0, 0.695], ["Pd", "4i", 0.4664, 0, 0.2513], ["Ge", "4i", 0.3118, 0, 0.3117], ["Te", "2a", 0, 0, 0]], "relaxed_in": "r²SCAN", "starting_structure": "a calculated one from the Alexandria database"}, "values": {"mean_charges_e": {"Pd": -0.17, "Ge": 0.53, "Te": 0.27}, "charges_of_unlike_sites_e": {"Pd1": -0.16, "Pd2": -0.19, "Pd3": -0.14, "Pd4": -0.17}, "mean_basin_volumes_Å3": {"Pd": 16.3, "Ge": 12.2, "Te": 20.2}}, "ground_state": {"method": "r²SCAN", "program": "our DFT code", "energy_above_hull_meV_per_atom": 9, "magnetic_order": "none"}, "run_times": {"this_property": ["Our DFT code, r²SCAN single point with Bader charges (11 atoms, 512 k-points): 22 s on 16 vCPUs (AMD EPYC)."]}}